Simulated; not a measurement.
{"formula": "SrNi(CO3)2", "space_group": "R-3", "property": "relaxed structure and formation energy", "method": {"name": "r²SCAN+U (U = 2.4 eV on Ni)", "program": "dft", "known_error": "On oxides and halides with a U in our tests, it missed measured formation enthalpies by 0.03 eV per atom and volumes by 1% on average. Its competing phases and elements may have used any of our builds. Put on one zero, their energies agreed within 0.13 meV per atom in nine of ten, but about one magnetic run in fifty ended in another state."}, "notes": ["A learned potential took the relaxation's first steps, and DFT finished it. No distortion of lower symmetry was looked for, except any that an order of spins or orbitals brings, so the crystal may be unstable against one.", "The hull is built from a list of measured and predicted phases of these elements, in the same method. Most of those were relaxed by a learned potential and then loosely by DFT, which in a few left the potential's cell as it was.", "The energies of the metals with a U, and of O₂, F₂ and Cl₂, each have a shift that is fitted to measured formation enthalpies.", "Our list of phases has no other structure of this formula, so none was compared.", "Its gap is called direct or indirect in the zone of the magnetic cell, which is twice as large as the crystal's primitive cell and folds its bands.", "In our tests on oxides of divalent Mn or Ni, the gap in r²SCAN with a U was mostly too narrow, by up to 1.8 eV.", "r²SCAN+U can choose the wrong magnetic order, or give one to a crystal that really has none."], "caution": "Some of these results are doubtful; see the notes after them.", "values": {"formation_energy_eV_per_atom": -2.003, "energy_above_hull_meV_per_atom": 27, "band_gap_eV": 4.06, "gap_is_direct": false, "least_direct_gap_eV": 4.07, "density_g_per_cm3": 3.89, "volume_Å3_per_atom": 11.38, "magnetic_order": "antiferromagnetic", "kind_of_order_is_decided_in_this_method": false, "net_moment_μB_per_formula_unit": 0.0, "dimensions_of_bonding": 3, "is_polar": false, "nearest_neighbours_Å": {"C–O": 1.29, "Ni–O": 2.07, "Sr–O": 2.53}, "neighbours": {"Sr": "6 O at 2.53 Å [SrO₆ octahedron, angles 86 to 94°; 6 more O at 3.29 Å]", "Ni": "6 O at 2.07 Å [NiO₆ octahedron]", "C": "3 O at 1.29 Å", "O": "1 C at 1.29 Å, 1 Ni at 2.07 Å (C–O–Ni 130°) and 1 Sr at 2.53 Å"}, "shortest_distances_of_other_pairs_Å": {"Sr–Ni": 3.94}, "lowest_mixture_of_other_formulas": [{"formula": "NiCO3", "space_group": "R-3c", "share_of_atoms": 0.5, "formation_energy_eV_per_atom": -1.506, "structure_is_from": "the Materials Project"}, {"formula": "SrCO3", "space_group": "Pnma", "share_of_atoms": 0.5, "formation_energy_eV_per_atom": -2.552, "structure_is_from": "the Materials Project"}], "energy_above_that_mixture_meV_per_atom": 27}, "structure": {"cell": {"a": 4.88, "c": 16.553}, "sites": [["Sr", "3a", 0, 0, 0], ["Ni", "3b", 0, 0, 0.5], ["C", "6c", 0, 0, 0.2377], ["O", "18f", 0.0497, 0.2848, 0.2398]], "relaxed_in": "r²SCAN+U (U = 2.4 eV on Ni)", "before_relaxation": {"source": "a calculated one from the Alexandria database", "space_group": "R-3", "cell": {"a": 4.93, "c": 16.736}, "sites": [["Sr", "3a", 0, 0, 0], ["Ni", "3b", 0, 0, 0.5], ["C", "6c", 0, 0, 0.2379], ["O", "18f", 0.0487, 0.2843, 0.24]]}}, "notes_on_the_results": {"notes": ["The lowest orders that were compared lie within 1 meV per magnetic atom of each other, so in this method the crystal would order only below about 10 K, if at all, unless other pairs of spins couple more strongly.", "Through its 6 O, Sr shares corners with 6 Ni and 6 C. Through its 6 O, Ni shares corners with 6 Sr and 6 C. Through its 3 O, C shares corners with 3 Sr and 3 Ni.", "The formation energy is relative to fcc Sr (ferromagnetic in r²SCAN, unlike the real metal; the moments lower that metal by about 8 meV per Sr atom), Ni's fitted energy, graphite and O₂'s fitted energy.", "The magnetic order is undecided, since the lowest states are too close to rank with confidence.", "The gap depends on the order: in r²SCAN+U and on the same k-points, another state, with a net moment of 2.0 μB per formula unit, has a gap that is 0.16 eV narrower.", "Occupations of the d shells' natural orbitals, out of 1 for each spin, with U = 2.4 eV on Ni: Ni, majority 1.00 × 3, 0.99 × 2 and minority 1.00 × 3, 0.12 × 2."]}, "run_times": {"relaxation_and_ground_state": ["The learned potential PET-OMat, first guess at the structure, which DFT may not use (10 atoms): 11 s on 4 vCPUs (AMD EPYC).", "r²SCAN+U single point, 7 runs: from 7 s (10 atoms, 81 k-points, light settings) to 10 s (10 atoms, 81 k-points, spin-polarised) on 4 vCPUs (AMD EPYC), summing to 56 s.", "r²SCAN+U single point, 5 runs (spin-polarised): from 8 s (20 atoms, 54 k-points, light settings) to 24 s (20 atoms, 256 k-points) on 16 vCPUs (AMD EPYC), summing to 62 s.", "r²SCAN+U relaxation (10 atoms, 81 k-points, spin-polarised, 6 steps): 13 s on 4 vCPUs (AMD EPYC).", "r²SCAN+U single point with band energies, 3 runs (20 atoms, 256 k-points, spin-polarised): from 28 s (bands at 15 k-points) to 53 s (bands at 67 k-points) on 16 vCPUs, summing to 1.9 min.", "Together these used 53 vCPU-minutes."]}}